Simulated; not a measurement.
{"property": "adsorption energy", "adsorbate": "TaCl5", "adsorbate_name": "tantalum pentachloride", "adsorbate_formula": "Cl5Ta", "surface": "a free monolayer of WSe₂", "series": ["Adsorption of compounds of Ta on a free monolayer of WSe₂, changing the ligands", "Adsorption of the compounds MCl5 on a free monolayer of WSe₂, changing the central atom M", "Adsorption of TaCl5 on layered materials, changing the material"], "definition": "The energy of the slab with one adsorbate, less those of the relaxed clean slab and the free adsorbate, so that a negative one means binding. It has no zero-point, thermal or spin–orbit term.", "method": "Plane-wave PAW DFT in our DFT code, with a dipole correction and Gaussian smearing of 0.01 eV, extrapolated to none. r²SCAN+rVV10 relaxed the slabs at a cutoff of 570 eV with a shifted 2×2 mesh. rev-vdW-DF2, RPBE-D3, HSE06-D3 and ωB97M-V are self-consistent single points on those structures, at 510 eV (570 for ωB97M-V). D3 is the dftd3 library's, with zero damping for RPBE and Becke–Johnson damping for HSE06. VASP 6.6.1 repeated the main single points at 600 eV, from two starts of the spins and with a free moment. The free adsorbate is in a box, at Γ. Our DFT code's cutoffs are the middle of a smooth edge, and its single points have its search for lower electronic states. The slab's runs have no spin, and that with the adsorbate was tested for a magnetic state.", "slab": "The sheet has the bulk crystal's lattice, and one atom is held so that it can't drift. Its cell has 32 Se and 16 W, and one adsorbate on one side, which is 0.66 per nm².", "search": "The learned potential PET-MAD with D3 and another learned potential proposed poses from 208 starts and 48 further moves. DFT took a few steps in 10 trials, and went on to relax 4. The search was for the whole molecule, and didn't look for its reactions, whose products may lie much lower. Starts were put in contact, so a barrier may lie between the gas and a structure here.", "known_errors": "Against 9 measured energies of hydrocarbons, N₂ and CO on graphite or graphene, r²SCAN+rVV10 passed our check. It missed them by 0.01 eV on average (3% of their mean), and changes between like cases by 0.02 eV (7%). The other methods' errors in the energies were 6% in rev-vdW-DF2 and 6% in RPBE-D3. None of those adsorbates had Cl or Ta, so this case counts as unchecked. In 76 adsorptions of molecules on silicon and, less often, its oxide and nitride, mostly weak ones, the mean differences from our values corrected to CCSD(T) were 8% (0.05 eV) for r²SCAN+rVV10, 10% for rev-vdW-DF2, 12% for ωB97M-V, 15% for RPBE-D3 and 17% for HSE06-D3. In 70 random cases, two searches that were at least as thorough as this one differed by over 0.05 eV in five (by up to 1.2 eV, or about 50%), and in a sixth only one of them found a minimum with the molecule whole. So a lower structure is missed in a few per cent or more. In 25 cases, 1.3 to 2 times the area moved the energy by 0.02 eV on average (1%), and 0.19 at most. In 27 cases on nine crystalline faces, a slab half as thick again moved it by 0.01 eV on average (1%) and 0.08 at most, but on rutile TiO₂(110) the thickness moved it by up to 0.3 eV (12%).", "adsorption_energy_eV": {"r²SCAN+rVV10": -0.47, "rev-vdW-DF2": -0.43, "RPBE-D3": -0.58, "HSE06-D3": -0.93, "ωB97M-V": -0.6, "r²SCAN+rVV10 in VASP": -0.47}, "agreement": "The 5 functionals agree on the sign. They span 0.50 eV, or 106% of r²SCAN+rVV10's value.", "in_r²SCAN+rVV10": {"geometry": {"about": "A bond here is a distance within 0.4 Å of the sum of two covalent radii, or 0.3 Å with H.", "binding": "No atom of it is within bonding distance of the surface, and it has no ordinary hydrogen bond.", "pair_that_comes_nearest_to_a_bond_ang": {"adsorbate Ta to surface Se": 3.78}, "height_of_its_lowest_Cl_over_the_outermost_Se_ang": 3.24, "its_most_changed_bonds_free_and_adsorbed_ang": {"Ta–Cl": [[2.267, 2.309], [2.267, 2.309], [2.267, 2.231], [2.319, 2.304]]}, "largest_move_in_the_slab_but_for_H_ang": {"Se": 0.03}, "shortest_distance_to_its_periodic_images_ang": 8.67}, "parts_of_the_energy_eV": {"straining_the_slab": 0.0, "straining_the_adsorbate": 0.11, "joining_the_two_in_those_shapes": -0.58}, "rVV10's_term_within_the_whole_eV": -0.43, "bader_charges_e": {"net_on_the_adsorbate's_atoms": -0.05}, "dipole_of_the_free_adsorbate_debye": 0.01, "shift_of_the_vacuum_level_on_adsorption_eV": -0.11, "vibrations": {"about": "Harmonic and unscaled. The slab is fixed. Modes against the surface are rough, and those under 100 cm⁻¹ aren't listed.", "free_per_cm": [406, 405, 405, 365, 332, 188, 187, 167, 141, 141], "adsorbed_per_cm": [424, 395, 370, 368, 326, 210, 159, 152, 139, 134, 127], "change_of_zero_point_energy_on_adsorption_eV": 0.01}, "structure": {"about": "In Å, from the slab's nearest atom, with z along the outward normal.", "cell_ang": [[13.2, 0.0, 0.0], [-6.6, 11.431, 0.0], [0.0, 0.0, 24.0]], "adsorbate": ["Ta -1.50 -2.97 3.80", "Cl -2.59 -4.96 3.37", "Cl -1.50 -2.97 6.03", "Cl -0.39 -1.00 3.36", "Cl -3.45 -1.89 3.25", "Cl 0.46 -4.06 3.25"], "nearest_atoms_of_the_slab": ["Se 0.00 0.00 0.00", "Se -3.31 -5.74 0.00", "Se 1.65 -2.87 0.01", "Se -0.01 -5.74 0.01", "Se -4.96 -2.88 0.01", "Se -3.30 0.00 0.02", "Se -1.65 -2.87 0.03", "Se 3.29 -5.73 0.01", "W -3.31 -1.92 -1.64", "Se -6.61 -0.01 0.01"]}}, "orbital_levels_from_the_vacuum_eV": {"about": "A thin slab's edges differ from a thick crystal's, and may be those of either face. An empty level within 1.2 eV of the vacuum is left out.", "r²SCAN+rVV10": {"clean_slab_over_the_whole_zone": {"highest_filled": -5.35, "lowest_empty": -3.65}, "free_adsorbate": {"highest_filled": -8.12, "lowest_empty": -4.33}, "clean_slab_on_the_mesh": {"highest_filled": -5.4, "lowest_empty": -3.58}, "with_the_adsorbate_on_the_mesh": {"highest_filled": -5.29, "lowest_empty": -4.16, "shares_of_those_on_the_adsorbate": [0.0, 0.98]}}, "HSE06": {"clean_slab_over_the_whole_zone": {"highest_filled": -5.48, "lowest_empty": -3.44}, "free_adsorbate": {"highest_filled": -8.75, "lowest_empty": -4.07}, "clean_slab_on_the_mesh": {"highest_filled": -5.54, "lowest_empty": -3.36}, "with_the_adsorbate_on_the_mesh": {"highest_filled": -5.43, "lowest_empty": -3.88, "shares_of_those_on_the_adsorbate": [0.0, 0.98]}}}, "runs_below": "They are those on the slab with its adsorbate, and any that ran out of memory. The references' had like inputs, and are left out with their warnings. The first steps were stopped after six on purpose, which our DFT code can call a failure.", "run_times": ["relaxations with a learned potential, and not DFT (54 atoms): 26 s on one shared H100.", "search for poses with the learned potential PET-MAD-S 1.6.0 and D3 (54 atoms): 361 s on 16 vCPUs (AMD EPYC).", "r²SCAN+rVV10 first steps from several poses in our DFT code, 3 runs (54 atoms): 362 to 952 s each on 8 vCPUs (AMD EPYC, Intel Xeon).", "r²SCAN+rVV10 relaxation in our DFT code, 3 runs (54 atoms): 73 to 120 s each on 8 vCPUs (AMD EPYC, Intel Xeon).", "r²SCAN+rVV10 forces at displaced structures, for vibrations, in our DFT code (54 atoms): 2,263 s on 8 vCPUs (AMD EPYC).", "r²SCAN+rVV10 single point in our DFT code, 2 runs (54 atoms): 435 to 888 s each on 16 vCPUs (AMD EPYC, Intel Xeon).", "rev-vdW-DF2 and RPBE single points in our DFT code (54 atoms): 256 s on 8 vCPUs (Intel Xeon).", "run in our DFT code that needed more memory, 2 runs: 983 to 3,463 s each on 8 vCPUs (Intel Xeon).", "HSE06 single point in our DFT code (54 atoms): 765 s on 16 vCPUs (Intel Xeon).", "ωB97M-V single point in our DFT code (54 atoms): 6,366 s on 16 vCPUs (Intel Xeon)."]}